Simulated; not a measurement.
{"formula": "HfZrC2", "space_group": "P4/mmm", "property": "relaxed structure and formation energy", "method": {"name": "r²SCAN", "program": "dft", "known_error": "On alloys and other crystals with few anions or none in our tests, it missed measured formation enthalpies by 0.05 eV per atom and volumes by 1.5% on average. Its competing phases and elements may have used any of our builds. Put on one zero, their energies agreed within 0.13 meV per atom in nine of ten, but about one magnetic run in fifty ended in another state."}, "notes": ["A learned potential took the relaxation's first steps, and DFT finished it. No distortion of lower symmetry was looked for, except any that an order of spins or orbitals brings, so the crystal may be unstable against one.", "The values with spin–orbit coupling rest on a further run, with no atom moved. All the others leave it out.", "The hull is built from a list of measured and predicted phases of these elements, in the same method. Most of those were relaxed by a learned potential and then loosely by DFT, which in a few left the potential's cell as it was.", "In our tests the cohesive energies of 22 transition metals missed by 0.4 eV per atom on average, and a compound carries its elements' errors in proportion.", "The states at the Fermi level are averaged over about 0.1 eV.", "A label such as C1 counts that element's sites, in the structure's order.", "The formation energy is relative to hcp Hf, ω-Zr (lower in r²SCAN than its usual form) and graphite.", "Our list of phases has no other structure of this formula, so none was compared.", "The relaxed crystal is itself among the listed phases, one from the Materials Project."], "structure": {"cell": {"a": 3.306, "c": 4.676}, "sites": [["Hf", "1a", 0, 0, 0], ["Zr", "1d", 0.5, 0.5, 0.5], ["C", "1b", 0, 0, 0.5], ["C", "1c", 0.5, 0.5, 0]], "relaxed_in": "r²SCAN", "before_relaxation": {"source": "a calculated one from the Materials Project", "space_group": "P4/mmm", "cell": {"a": 3.306, "c": 4.668}, "sites": [["Hf", "1a", 0, 0, 0], ["Zr", "1d", 0.5, 0.5, 0.5], ["C", "1b", 0, 0, 0.5], ["C", "1c", 0.5, 0.5, 0]]}}, "values": {"formation_energy_eV_per_atom": -1.039, "energy_above_hull_meV_per_atom": 5, "cohesive_energy_eV_per_atom": 7.86, "band_gap_eV": 0.0, "states_at_fermi_level_per_eV_per_atom": 0.12, "unenhanced_sommerfeld_coefficient_mJ_per_K2_per_mol_of_atoms": 0.28, "density_g_per_cm3": 9.54, "volume_Å3_per_atom": 12.78, "magnetic_order": "none", "formation_energy_with_spin_orbit_eV_per_atom": -1.04, "band_gap_with_spin_orbit_eV": 0.0, "states_at_fermi_level_with_spin_orbit_per_eV_per_atom": 0.13, "dimensions_of_bonding": 3, "is_polar": false, "nearest_neighbours_Å": {"Hf–C": 2.34, "Zr–C": 2.34}, "neighbours": {"Hf": "6 C at 2.34 Å, 4 Hf at 3.31 Å and 8 Zr at 3.31 Å [HfC₆ octahedron]", "Zr": "6 C at 2.34 Å, 4 Zr at 3.31 Å and 8 Hf at 3.31 Å [ZrC₆ octahedron]", "C1": "4 Zr at 2.34 Å and 2 Hf at 2.34 Å", "C2": "4 Hf at 2.34 Å and 2 Zr at 2.34 Å"}, "lowest_mixture_of_other_formulas": [{"formula": "HfC", "space_group": "Fm-3m", "share_of_atoms": 0.5, "formation_energy_eV_per_atom": -1.086, "structure_is_from": "the Materials Project"}, {"formula": "ZrC", "space_group": "Fm-3m", "share_of_atoms": 0.5, "formation_energy_eV_per_atom": -1.003, "structure_is_from": "the Materials Project"}], "energy_above_that_mixture_meV_per_atom": 5}, "notes_on_the_results": {"notes": ["Through its 6 C, Hf shares edges with 4 Hf and 8 Zr, and corners with 6 Hf (Hf–C–Hf 180°). Through its 6 C, Zr shares edges with 8 Hf and 4 Zr, and corners with 6 Zr (Zr–C–Zr 180°).", "No lower state came from starting with parallel spins.", "Its electrons could fill whole bands, but these overlap the next by at least 1.38 eV."]}, "run_times": {"relaxation_and_ground_state": ["r²SCAN single point, 4 runs (4 atoms): from 4 s (640 k-points, light settings) to 7 s (640 k-points, spin-polarised, light settings) on 4 vCPUs, summing to 21 s.", "r²SCAN relaxation, 2 runs (4 atoms, 5 steps): 6 s (720 k-points) and 18 s (3,920 k-points) on 4 vCPUs.", "r²SCAN single point with band energies (4 atoms, 864 k-points, bands at 356 k-points): 9 s on 4 vCPUs (Intel Xeon 6975P-C).", "r²SCAN single point with density of states (4 atoms, 2,744 k-points): 17 s on 4 vCPUs (Intel Xeon Platinum 8488C).", "r²SCAN+SOC single point with density of states (4 atoms, 2,744 k-points): 38 s on 4 vCPUs (Intel Xeon 6975P-C).", "Together these used 7.3 vCPU-minutes."]}}